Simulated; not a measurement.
{"material": "amorphous Zr₆₀Hf₂₅Al₁₅ oxide", "nominal_atomic_percent": {"Al": 5.13, "Hf": 8.55, "O": 65.81, "Zr": 20.51}, "how_its_cells_were_made": "The learned potential PET-MAD-S 1.6 cooled 6 melts of about 99 atoms (starting temperature 4100 to 4400 K) at 91 to 97 K/ps, with its pressure corrected to DFT's, to 45% of their starting temperature, and then to 300 K in a few ps. VASP, in r²SCAN+rVV10 without spin, then relaxed each glass's atoms and volume at 0 K. Springs kept the hot anions from pairing. So fast a quench leaves more disorder than a real glass has, and the composition may really crystallise or unmix.", "cell": "Number 6 of 6. One cell's values scatter about the glass's.", "atoms_in_the_cell": {"Al": 4, "Hf": 9, "O": 64, "Zr": 20}, "structure": {"method": "A learned potential's quench, last relaxed in r²SCAN+rVV10 by our DFT code.", "cubic_cell_side_angstrom": 10.529, "positions_angstrom": {"Al": [[7.32, 0.87, 7.15], [8.08, 8.14, 3.56], [6.36, 5.8, 9.25], [5.1, 1.82, 9.43]], "Hf": [[6.18, 0.21, 1.98], [2.77, 5.98, 10.16], [10.22, 8.29, 9.48], [5.19, 3.77, 1.53], [7.25, 8.37, 6.93], [9.56, 4.51, 9.92], [9.02, 0.65, 4.61], [5.73, 2.67, 4.41], [7.98, 1.2, 9.88]], "O": [[3.55, 10.06, 10.49], [9.17, 4.97, 1.33], [5.99, 5.52, 0.42], [6.77, 3.96, 2.92], [9.79, 7.02, 3.62], [9.74, 8.09, 1.08], [8.44, 5.16, 6.33], [2.94, 4.23, 9.11], [9.92, 1.59, 2.91], [9.15, 3.97, 3.76], [8.88, 1.32, 7.99], [3.6, 5.17, 1.34], [4.54, 0.66, 4.84], [8.11, 0.58, 1.34], [6.84, 2.74, 0.7], [1.05, 4.68, 0.28], [0.83, 7.37, 6.07], [6.55, 2.17, 8.45], [1.62, 0.53, 7.09], [9.02, 7.9, 7.76], [3.06, 6.43, 8.18], [10.27, 6.26, 9.13], [4.63, 3.03, 6.25], [7.34, 6.74, 2.71], [3.88, 1.22, 8.33], [2.75, 8.93, 5.01], [4.22, 2.73, 0.09], [9.99, 2.12, 5.63], [3.22, 5.92, 5.59], [6.54, 9.22, 3.37], [6.3, 4.56, 5.28], [1.2, 1.66, 9.38], [0.53, 4.75, 5.7], [7.23, 1.43, 3.47], [7.76, 7.44, 5.17], [9.34, 2.56, 0.07], [10.47, 10.03, 5.31], [6.32, 7.48, 8.74], [5.41, 4.9, 8.03], [2.11, 3.08, 6.9], [4.09, 9.79, 2.48], [1.38, 9.99, 2.66], [6.64, 10.04, 8.13], [1.86, 7.36, 2.82], [9.18, 9.5, 3.27], [4.28, 3.99, 3.51], [2.07, 2.13, 1.77], [10.31, 3.95, 8.11], [5.26, 8.18, 6.14], [1.4, 7.25, 0.32], [7.8, 4.84, 8.93], [3.75, 9.18, 8.05], [4.54, 7.18, 3.28], [7.74, 10.15, 5.91], [1.29, 8.64, 8.32], [4.05, 7.56, 0.21], [6.29, 8.86, 0.81], [1.29, 4.83, 3.05], [5.93, 0.53, 10.36], [9.18, 10.04, 9.93], [4.9, 1.8, 2.5], [7.15, 2.18, 5.94], [2.12, 1.94, 4.55], [1.04, 9.76, 0.12]], "Zr": [[0.25, 2.09, 7.5], [5.69, 7.17, 1.62], [2.74, 7.88, 6.84], [9.96, 10.15, 1.46], [6.95, 3.91, 7.11], [2.12, 2.98, 10.52], [5.25, 9.18, 9.49], [3.25, 1.46, 6.35], [8.41, 2.85, 2.07], [0.15, 6.29, 1.91], [0.51, 3.39, 4.33], [2.94, 0.98, 3.03], [3.12, 5.65, 3.55], [2.52, 8.81, 1.29], [2.22, 10.37, 8.96], [3.49, 4.58, 7.15], [0.67, 8.54, 4.37], [4.76, 9.0, 4.46], [7.82, 5.4, 4.27], [10.13, 5.94, 7.03]]}}, "density": {"method": "The volume that VASP's r²SCAN+rVV10 gave after the learned potential's quench.", "known_error": "It was 4% from the measured density (root mean square) in 45 oxide glasses and dense films.", "g_per_cm3": 6.49}, "thermal_conductivity": {"method": "Calculated by the harmonic theory of Allen and Feldman, in r²SCAN+rVV10 without spin, by our plane-wave PAW DFT code. That relaxed the cell's atoms again at its volume, to 0.003 eV/Å, and found its force constants by perturbation theory, at 500 eV and Γ. They were interpolated to 4×4×4 wavevectors, with the long-ranged forces of the Born charges. A mode's diffusivity sums its couplings to the others by the heat flux, and we gave that sum's delta function a Gaussian's standard deviation of 1.2 meV, which is four spacings of the lower half of the modes. The modes have Bose–Einstein statistics, and the structure is frozen at every temperature. Anharmonicity, the long free paths of sound waves, any electrons' heat and a film's interfaces are left out.", "known_error": "It usually reads low, and it failed its check on films. For about 55 bulk oxide glasses at room temperature, it gave a median 0.8 of the measured value, and 0.65 to 1.1 for eight in ten. About a quarter of those were measured as diffusivities, which we multiplied by our own heat capacities. For 19 oxide and nitride films the median was 0.8 too, but that range was 0.5 to 1.6, and it predicted the changes between one laboratory's films no better than assuming none. In–Zn and In–Ga–Zn oxides read 0.45 to 0.75, and no oxide of Hf or Zr could be checked. Other temperatures are nearly unchecked, and the cold values can be much lower still, as Si₃N₄'s was at 100 K.", "at_300_k_w_per_m_k": 0.984, "along_x_y_and_z_at_300_k_w_per_m_k": [0.887, 0.989, 1.08], "by_temperature_w_per_m_k": {"100 K": 0.462, "150 K": 0.66, "200 K": 0.805, "250 K": 0.909, "300 K": 0.984, "400 K": 1.08, "500 K": 1.13, "600 K": 1.16}}, "dielectric_response": {"method": "Perturbation theory in r²SCAN+rVV10 by our DFT code, on a shifted 2×2×2 mesh, with the ions' part from the harmonic modes at Γ. One soft mode can dominate that part in a cell.", "known_error": "These weren't themselves checked against measurements. In 356 oxide cells both constants were a median 2% above those of a method in VASP, whose static constant erred by about 25% against measured oxides. That one was 1.6 to 1.8 times too high for five of nine films with much La or Zr, and only 0.4 to 0.6 of the four highest measured constants, those of Nb₂O₅, SrTa₂O₆, LaLuO₃ and a bismuth borate.", "electronic_dielectric_constant": 4.51, "static_dielectric_constant": 30.1, "mean_born_charges_e": {"Al": 3.05, "Hf": 5.12, "O": -2.51, "Zr": 5.13}}, "run_times": ["r²SCAN+rVV10 relaxation, perturbation theory with a field and Allen–Feldman sums in our DFT code (97 atoms): 516 s on 16 vCPUs (AMD EPYC)."]}